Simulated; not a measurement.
{"formula": "Sr2Pt3O8", "space_group": "R-3m", "property": "electronic permittivity and Born charges", "method": {"name": "HSE06 perturbation theory, with the ions held, on the structure from r²SCAN", "program": "dft", "known_error": "In our tests of HSE06 on 19 crystals without moments, the electronic permittivity was typically 2% from the measured one, and at worst 35% too low."}, "notes": ["The indices and the reflectance, at normal incidence, hold well below the gap and above the vibrations, and the polarisability is by Clausius and Mossotti's relation. A single permittivity is a mean over directions, and the single index and the reflectance follow from the mean electronic permittivity. The principal indices are listed lowest first, and the birefringence is their spread.", "Tensors have x along a and y in the plane of a and b, and a Born tensor is that of the atom at its site's listed position, with a row for each direction of the field. An element's sites are numbered in the structure's order.", "The structure's stability wasn't tested in HSE06.", "The values leave out spin–orbit coupling."], "caution": "Some of these results are doubtful; see the notes after them.", "structure": {"cell": {"a": 6.322, "c": 16.121}, "sites": [["Sr", "6c", 0, 0, 0.3559], ["Pt", "9d", 0.5, 0, 0.5], ["O", "6c", 0, 0, 0.1082], ["O", "18h", 0.1471, 0.8529, 0.2327]], "relaxed_in": "r²SCAN", "starting_structure": "a calculated one, made by putting other elements into a structure from the Materials Project or the Crystallography Open Database and relaxing it with the learned potential PET-OMat"}, "values": {"electronic_permittivity": 4.7, "refractive_index": 2.17, "principal_refractive_indices": [1.821, 2.322, 2.322], "birefringence": 0.501, "reflectance_below_the_gap": 0.136, "electronic_polarisability_Å3_per_formula_unit": 24.5, "electronic_permittivity_tensor": [[5.39, 0, 0], [0, 5.39, 0], [0, 0, 3.31]], "born_charges_e": [{"site": "Sr", "mean": 2.6, "tensor": [[2.17, 0, 0], [0, 2.17, 0], [0, 0, 3.47]]}, {"site": "Pt", "mean": 3.22, "tensor": [[2.75, 0, 0], [0, 5.77, 1.21], [0, 0.89, 1.13]]}, {"site": "O1", "mean": -1.81, "tensor": [[-2.45, 0, 0], [0, -2.45, 0], [0, 0, -0.52]]}, {"site": "O2", "mean": -1.87, "tensor": [[-1.62, -0.72, -0.37], [-0.72, -2.45, 0.21], [-0.42, 0.24, -1.55]]}]}, "ground_state": {"method": "r²SCAN", "program": "dft", "energy_above_hull_meV_per_atom": 0, "magnetic_order": "none"}, "notes_on_the_results": {"notes": ["Where the gap without exact exchange is narrow or closed, as it is here, HSE06's electronic permittivity can be far off.", "The remaining notes are on the crystal's structure and ground state.", "In our tests on compounds of Rh, Ir, Pd, Pt or Au with oxygen or a halogen, so narrow a gap in r²SCAN was typically 45 to 65% narrower than HSE06's, which may itself be too wide."]}, "run_times": {"this_property": ["HSE06 single point (13 atoms, 50 k-points): 17 s on 16 vCPUs (AMD EPYC).", "HSE06 DFPT permittivity and Born charges with their ground state (13 atoms, 50 k-points, further k-points of its own for the field's response): 46 s on 16 vCPUs (AMD EPYC).", "Together these used 17 vCPU-minutes."]}}